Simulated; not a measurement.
{"formula": "Nd4Si3S12", "space_group": "R3c", "property": "lattice thermal conductivity", "of": {"temperature_K": 600}, "method": {"name": "the phonons' Boltzmann equation with three-phonon, four-phonon and isotope scattering, and wave-like tunnelling between branches, on forces from r²SCAN", "program": "Our DFT code, phono3py 4.13 and FourPhonon 1.3, with our own scripts for the force constants", "known_error": "In our test of r²SCAN near 300 K on 7 crystals with such strongly damped phonons, it was typically a factor of 1.4 from the measured value, and mostly too low."}, "notes": ["The crystal is taken as perfectly ordered, and any mixing of its elements on one kind of site, as in a solid solution, would usually lower the conductivity, and greatly if their masses differ widely.", "The conductivity is a mean over directions, for the perfect lattice as it is at 0 K, whether or not that survives to this temperature.", "The force constants were fitted to the forces in 48 randomly displaced supercells, with Born charges found by perturbation theory in our DFT code with r²SCAN.", "The strongest bonds set the cubic forces' share, which says little of a loosely held atom.", "The carriers' medians are weighted by the heat that each mode carries, and that of the free path needn't be the product of the other two. These medians follow whichever modes still carry the heat, so more scattering can raise them.", "Branches are counted from the lowest at each wavevector.", "The phonons' mesh has 135 wavevectors, and a listed mode's share of the heat is that of all its equivalent wavevectors together. The modes nearest Γ also stand for the longer waves that the mesh misses, so their shares, and those of the lowest frequencies, depend on the mesh. The four-phonon rates are sampled at random, so the lifetime and share of a mode that is scattered mostly that way can be far off.", "Tunnelling between branches is in the conductivity, and is left out of the shares of the heat and of the medians.", "The 4f levels of Nd, which scatter phonons and hold heat in a real crystal, are left out.", "An element's sites are numbered in the order in which the structure lists them.", "Wavevectors q are in the reciprocal axes of the conventional cell. After ≡ comes the shortest equivalent one.", "Our tests of these vibrations against measurement had no crystal with a partly filled 4f shell in the core.", "The remaining notes are on the crystal's structure and ground state.", "A real form can lie above another if it is made at high pressure or temperature. DFT can also misrank two forms, as r²SCAN puts rutile above anatase, and hcp Co above bcc.", "Nd is calculated as trivalent, with its 4f electrons held in the core, so their moment and levels are left out. Its PAW file is pslibrary's, regenerated with an added f projector that was set by agreement with VASP.", "The gap in r²SCAN is usually too narrow, but the 4f levels that are left out, above all Pr's and Tb's, can really lie inside a wide gap, and make the real one narrower still."], "caution": "Some of these results are doubtful; see the notes after them.", "values": {"conductivity_W_per_m_K": 0.44, "conductivity_by_axis_W_per_m_K": {"a": 0.38, "b": 0.38, "c": 0.56}, "isotopically_pure_conductivity_W_per_m_K": 0.44, "conductivity_in_100_nm_grains_W_per_m_K": 0.43, "conductivity_by_axis_within_one_100_nm_grain_W_per_m_K": {"a": 0.37, "b": 0.37, "c": 0.53}, "frequency_below_which_heat_is_carried_in_100_nm_grains_cm-1": {"50%": 42, "90%": 148}, "percent_of_heat_by_the_lowest_three_branches_in_100_nm_grains": 36, "lattice_thermal_diffusivity_mm2_per_s": 0.24, "isochoric_heat_capacity_MJ_per_m3_K": 1.79, "heat_carriers": {"median_free_path_nm": 2.4, "median_speed_km_per_s": 1.7, "median_lifetime_ps": 1.6, "percent_of_heat_capacity_that_carries_half_the_heat": 0.62}, "frequency_below_which_heat_is_carried_cm-1": {"50%": 42, "90%": 137}, "percent_of_heat_by_frequency_cm-1": {"0 to 50": 68, "50 to 100": 18, "100 to 150": 5, "150 to 200": 2, "200 to 250": 2, "250 to 300": 3, "over 300": 2}, "percent_of_heat_by_branch": {"1": 13, "2": 19, "3": 5, "4": 7, "5": 21, "6": 1, "7 to 114": 34}, "modes_that_carry_the_most_heat": [{"branch": 5, "at": "q = (0, 0, 1/5)", "equivalent_wavevectors": 2, "frequency_cm-1": 42, "speed_km_per_s": 4.7, "lifetime_ps": 5.5, "percent_of_heat": 13.7}, {"branch": 2, "at": "q = (1/3, 0, 0)", "equivalent_wavevectors": 6, "frequency_cm-1": 16, "speed_km_per_s": 2.2, "lifetime_ps": 11, "percent_of_heat": 11.3}, {"branch": 8, "at": "q = (0, 1/3, 1/5)", "equivalent_wavevectors": 6, "frequency_cm-1": 51, "speed_km_per_s": 2.9, "lifetime_ps": 1.9, "percent_of_heat": 4.0}, {"branch": 1, "at": "q = (0, 0, 1/5)", "equivalent_wavevectors": 2, "frequency_cm-1": 21, "speed_km_per_s": 2.4, "lifetime_ps": 4.7, "percent_of_heat": 3.0}, {"branch": 2, "at": "q = (0, 0, 1/5)", "equivalent_wavevectors": 2, "frequency_cm-1": 21, "speed_km_per_s": 2.4, "lifetime_ps": 4.7, "percent_of_heat": 3.0}, {"branch": 1, "at": "q = (1/3, 0, 1/5)", "equivalent_wavevectors": 6, "frequency_cm-1": 23, "speed_km_per_s": 2.4, "lifetime_ps": 1.7, "percent_of_heat": 2.5}, {"branch": 5, "at": "q = (1/3, 0, 1/5)", "equivalent_wavevectors": 6, "frequency_cm-1": 44, "speed_km_per_s": 2.2, "lifetime_ps": 1.9, "percent_of_heat": 2.2}, {"branch": 5, "at": "q = (1/3, 0, 0)", "equivalent_wavevectors": 6, "frequency_cm-1": 32, "speed_km_per_s": 2.3, "lifetime_ps": 2.4, "percent_of_heat": 2.1}], "heat_capacity_weighted_anharmonic_linewidth_percent_of_frequency": 7.5, "cubic_forces_at_classical_thermal_displacements_percent_of_harmonic": 23, "four_phonon_percent_of_heat_carrying_phonons_scattering": 27, "tunnelling_percent_of_conductivity": 66}, "structure": {"cell": {"a": 19.219, "c": 7.961}, "sites": [["Nd", "6a", 0, 0, 0], ["Nd", "18b", 0.0039, 0.2325, 0.2097], ["Si", "18b", 0.1476, 0.4674, 0.325], ["S", "18b", 0.0657, 0.3991, 0.5182], ["S", "18b", 0.0838, 0.2018, 0.5083], ["S", "18b", 0.1254, 0.0609, 0.7496], ["S", "18b", 0.1531, 0.3809, 0.1698]], "relaxed_in": "r²SCAN", "starting_structure": "a calculated one from the Materials Project"}, "ground_state": {"method": "r²SCAN", "program": "our DFT code", "energy_above_hull_meV_per_atom": 15, "magnetic_order_without_4f_moments": "none"}, "notes_on_the_results": {"notes": ["The conductivity would be 19% higher without four-phonon scattering, and unchanged in the relaxation-time approximation.", "Our own correction for the longest sound waves, which phono3py's mesh samples poorly, gives 7% of the conductivity.", "The grains' walls are taken to scatter every phonon. The conductivity in grains includes 0.29 W/(m K) of tunnelling, which was calculated again with the walls' scattering added to the modes' widths. The values by axis within one grain include tunnelling.", "Tunnelling isn't calculated again for the mean values without four-phonon scattering and with one isotope of each element, but is held at 0.29 W/(m K).", "By the fitted force constants, the lowest optical mode at Γ is 22 cm⁻¹, with 75% of its kinetic energy on Nd (73% on Nd2) and 22% on S; and the lowest mode of the waves that double the cell, at q = (0, 1/2, 1) ≡ (1/2, 1/2, 0), is 26 cm⁻¹, with 76% of its kinetic energy on Nd (71% on Nd2) and 21% on S. Under 40 cm⁻¹ the fit can be off by tens of cm⁻¹, and can hide a weak instability. A mode can be low because its atoms are heavy, so these shares needn't show which atom is held most loosely.", "At 600 K its phonons are strongly damped. Heat then also shifts their frequencies, which is left out, and can change the value by a third or more.", "A separate calculation of its harmonic spectrum, by frozen waves, found no imaginary mode at its own wavevectors.", "The remaining notes are on the crystal's structure and ground state.", "The crystal lies 15 meV per atom above another structure of this formula, one built by analogy with a form of Gd₄Si₃S₁₂, in space group P2_1/c."]}, "run_times": {"this_property": ["Drawing of randomly displaced supercells: 4 s on 4 vCPUs (AMD EPYC).", "Our DFT code, r²SCAN single point, 52 runs: from 12 s (114 atoms, 2 k-points) to 2.1 min (190 atoms, 2×2×2 k-mesh) on 16 vCPUs, summing to 31 min.", "Our DFT code, r²SCAN DFPT permittivity and Born charges with their ground state (38 atoms, 28 k-points, 192-point k-mesh for the field's response in a reduced basis): 18 min on 16 vCPUs (AMD EPYC).", "phono3py and FourPhonon, phonon Boltzmann transport with three-phonon scattering and randomly sampled four-phonon processes, after a fit of force constants to given forces (38 atoms, 135 three-phonon q-points): 10 min on 16 vCPUs (Intel Xeon).", "Together these used 16 vCPU-hours."]}}